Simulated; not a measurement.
{"title": "Selective deposition: a molecule's loss from a full layer of aniline on amorphous InGaZnO₄ with 6.9 OH per nm², by heat", "notation": "A star marks what is bound to the surface. Where an atom or a bond is called the face's, it may be the layer's.", "scope": "Only a few sorts of loss were searched, and “the by-product” is whatever leaves the layer. The molecule's going back as it came isn't among them. A step that takes a proton of the face's was tried only for a molecule with one nearby. No other isomer of what leaves was searched.", "series": [{"series": "Selective deposition: a molecule's loss from a layer of aniline on each surface, by heat", "what_changes": "the surface"}, {"series": "Selective deposition: a molecule's loss from a layer of each inhibitor on amorphous InGaZnO₄ with 6.9 OH per nm², by heat", "what_changes": "the inhibitor"}], "method": {"slab": "The slab was cut from a glass that the learned potential PET-MAD-S 1.6 quenched from the melt, and that r²SCAN+rVV10 relaxed to zero stress. Its lower part is held, and carries three split water molecules. That potential placed the water, and annealed the slab, and r²SCAN+rVV10 then chose among several forms. It carries a layer of C₆H₆N from aniline, held by N–Ga bonds, in place of some of the face's OH (aniline + OH* → C₆H₆N* + H₂O), with 5 in the cell, or 4.3 per nm². Learned potentials proposed that packing, and it's full by our own criterion. For each sort of loss up to three molecules were tried, from the half that the potential finds better held (or the nearest pairs, for a disulfide), and the easiest is given. A weaker one may go sooner, and the last ones later. For this record DFT relaxed all but the 49 held atoms of the slab's 160 (Ga₁₂In₁₂Zn₁₂C₃₀H₃₉N₅O₅₀), in a periodic cell of 10.83 by 10.76 Å at 88° (1.16 nm²) that is 32.5 Å high.", "dft": "Plane-wave PAW DFT, with a cutoff of 540 eV (around which the plane waves fade out), the Γ point alone, Gaussian smearing of 0.01 eV and a dipole correction. Each gas is one molecule in a box, at the same cutoff. Structures were converged on r²SCAN+rVV10's own forces, to 0.03 eV/Å unless a doubt says otherwise, by our optimiser, in which a learned potential only chooses the next point. Each energy is then a single point with a search for lower electronic states, magnetic ones included. The values in HSE06-D3(BJ), optB88-vdW and rev-vdW-DF2 are such single points on r²SCAN+rVV10's structures, and not those methods' own minima or saddles. ωB97M-V was run only where r²SCAN+rVV10 gives the slab a gap of over 1.2 eV in all the states concerned.", "search_for_reactions": "The sorts of reaction were chosen by rule, from the molecule's groups and the face's sites. Each was searched with the potential PET-MAD (PET-MAD-S 1.6, learned from r²SCAN without spin), with D3(BJ) added, from many conformers at a few sites of each kind, by climbing from half-made bonds and by driving them. DFT followed the likeliest paths of the likeliest sorts, going by their tops and by how firmly their products are held. A product is its own path's, and a lower one may lie at another site. A saddle has a negative curvature in DFT, and was followed down on both sides. No barrier was searched for between the layer and a path's own start. A lower path, or another reaction altogether, may exist.", "states": "All of these are r²SCAN+rVV10's, unless a key names another method. An atom's number is its place in the cell, and a bonded neighbour is any atom within about 1.3 times the sum of the covalent radii, which at a saddle can be a mere contact. Energies count from the surface before the step, with any arriving gas far away. An imaginary wavenumber is from DFT's curvature along a direction that the optimiser's model gave, so its size is a lower limit. A slab's gap and edges are those of the whole thin slab at its k-points, surface states and underside included, so they aren't the material's own. Where a molecule has no bound empty level, its LUMO is a state of its box. The dipole is the whole cell's, and is positive where its positive end is on top. Lists of vibrations hold the other atoms still, and so can give a smaller imaginary one. Positions are those of the molecule and the atoms that hold it, with the vacuum along +z."}, "known_errors": ["This method's transition states missed our check against measurements: r²SCAN+rVV10 put 18 of 19, mostly of small molecules on silicon and metals, lower against the gas than experiments do, and was off by 0.38 eV on average (76% of their mean size, or 3.7 decades in a rate at 250 °C), and rev-vdW-DF2 by 0.30 eV (59%). A second check judged r²SCAN+rVV10's mean errors by pass marks that we fixed beforehand. Its measurements are mostly of small molecules, and its desorptions mostly of weakly bound ones, near 200 K. The 55 free-energy barriers to desorption from metals were 22% off, mostly too high, which passes, but is no better than guessing one value for all (rev-vdW-DF2 was 30% off, mostly too low, and misses). Without Au and Ag r²SCAN+rVV10's error is 32%, which would miss. The 31 on bare oxides and graphite were 18% off, which passes (rev-vdW-DF2 was 29% off, and misses). The 20 prefactors of desorption were 1.5 decades off, mostly too high, which only just passes, but is no better than guessing one value for all. The 16 free-energy barriers to a first reaction on metals were 26% off, mostly too low, which misses (rev-vdW-DF2 was 26% off, mostly too low, and misses). The 14 free-energy barriers to a layer's decomposition on metals were 51% off, mostly too high, which misses, and is no better than guessing one value for all (rev-vdW-DF2 was 50% off, and misses). The worst was four times too high, in a perfect layer that left its fragments no free site, and 3 more layers gave no value. The 10 chances that a precursor reacts at a collision were 4.2 decades off, too high in 8, which misses, and is no better than guessing one value for all (rev-vdW-DF2 was 4.0 decades off, too high in 8, and misses). About half of those references are our estimates from the dose that saturates a face, whereas the calculation is for its best site. The 12 chances that H₂ or CH₄ reacts at a collision with a metal were 1.6 decades off, too high in 12, which passes (rev-vdW-DF2 was 1.0 decades off, too high in 10, and passes). The 43 full layers' densities were 27% off, which misses. On metals the outcome was right for 42 of 43 molecules that react on heating, and 18 of 27 that leave whole, which misses. Another 5 of its slowest cases hadn't ended. No rate was checked for a precursor of Mo, Ru or Hf, on a native oxide, or for any precursor on a layer.", "Outside the rates, energies are electronic ones, extrapolated to no smearing, with no zero-point, thermal or entropy terms and no spin–orbit coupling. They hold for this slab and coverage, and the slab's size wasn't varied for this case.", "The layer is one small, perfect patch, and its neighbours' rearranging adds noise to every energy. A molecule beside a gap, a step or an earlier loss may go much sooner. One that has made further bonds to the face or to its neighbours, which this layer leaves out, may go much later.", "These are calculated steps on ideal slabs, and no forecast of whether or where a film grows, even where the methods agree. A rule that we built on such steps called 22 of 50 published cases of selective deposition rightly (44%), where always saying “no selectivity” gets 25.", "The InGaZnO₄ slab isn't in its lowest form. The values here count from the slab as it was prepared, unless they say otherwise."], "doubts": ["This is one patch of 1.2 nm² of one glass, whose sites differ from each other and from other patches'.", "Some of these results are doubtful; see the notes after them."], "reactions": [{"sort": "leaving with a proton of the face's", "equation": "C₆H₆N* + H* → aniline", "reacting_bonds": {"where_the_path's_search_began": "with the proton of an OH bonded to two Zn, for the third molecule that was tried", "bonds_to_form": ["H93–N109"], "bonds_to_break": ["O61–H93"], "bonds_free_to_break_or_stay": ["N109–Zn62", "N109–Zn72"]}, "outcome": "One saddle was found on the path.", "values": [{"quantity": "energy of the highest saddle, from the surface before it", "eV": {"r²SCAN+rVV10": 1.51, "HSE06-D3(BJ)": 1.6, "optB88-vdW": 1.52, "rev-vdW-DF2": 1.45}, "agreement": "The slab's 4 methods with dispersion agree on the sign, and span 0.15 eV, or 10% of r²SCAN+rVV10's value."}, {"quantity": "reaction energy with all the products on the surface, from the surface before it", "eV": {"r²SCAN+rVV10": 0.47, "HSE06-D3(BJ)": 0.49, "optB88-vdW": 0.56, "rev-vdW-DF2": 0.56}, "agreement": "The slab's 4 methods with dispersion agree on the sign, and span 0.09 eV, or 19% of r²SCAN+rVV10's value."}, {"quantity": "reaction energy with the by-product in the gas, from the surface before it", "eV": {"r²SCAN+rVV10": 1.36, "HSE06-D3(BJ)": 1.48, "optB88-vdW": 1.62, "rev-vdW-DF2": 1.39}, "agreement": "The slab's 4 methods with dispersion agree on the sign, and span 0.26 eV, or 19% of r²SCAN+rVV10's value."}, {"quantity": "desorption energy of the by-product, which includes the surface's relaxation afterwards, with no barrier searched for", "eV": {"r²SCAN+rVV10": 0.89, "HSE06-D3(BJ)": 1.0, "optB88-vdW": 1.06, "rev-vdW-DF2": 0.84}, "agreement": "The slab's 4 methods with dispersion agree on the sign, and span 0.22 eV, or 25% of r²SCAN+rVV10's value."}], "states": [{"state": "the path's start", "is": "a minimum", "energy_eV": 0.33, "lengths_Å": {"H93–N109": 3.63, "O61–H93": 0.96, "N109–Zn62": 1.99, "N109–Zn72": 1.97}, "other_bonds_since_the_reactants": "Ga58–O66 and O61–Zn72 formed, and Zn60–O61 and O66–Zn72 parted"}, {"state": "the saddle", "is": "a saddle", "energy_eV": 1.51, "lengths_Å": {"H93–N109": 1.34, "O61–H93": 1.22, "N109–Zn62": 1.97, "N109–Zn72": 3.07}, "angles_deg": {"O61–H93–N109": 170, "Zn62–N109–H93": 102, "Zn72–N109–H93": 42}, "imaginary_wavenumber_per_cm": 1022, "bonded_neighbours_Å": {"O61": "H93 1.22, Zn74 1.89, Zn72 1.90", "Zn62": "O70 1.94, O73 1.97, O78 2.09, N109 1.97", "Zn72": "O68 1.86, O61 1.90, O78 1.99, O94 2.16", "H93": "O61 1.22, N109 1.34", "N109": "H116 1.02, H93 1.34, C110 1.42, Zn62 1.97"}, "bader_charges_e": {"O61": -1.23, "Zn62": 1.27, "Zn72": 1.3, "H93": 0.55, "N109": -1.24}, "gap_eV": {"r²SCAN+rVV10": 0.28, "HSE06-D3(BJ)": 0.82}, "dipole_e_Å": -0.7, "other_bonds_since_the_reactants": "Ga58–O66 and Zn72–O94 formed, and Zn60–O61 and O66–Zn72 parted"}, {"state": "the path's end", "is": "a minimum", "energy_eV": 0.47, "lengths_Å": {"H93–N109": 1.03, "O61–H93": 4.25, "N109–Zn62": 2.07, "N109–Zn72": 4.21}, "bonded_neighbours_Å": {"O61": "Zn74 1.90, Zn72 1.91, Zn60 1.97", "Zn62": "O70 1.93, O73 1.96, O78 2.01, N109 2.07", "Zn72": "O68 1.89, O61 1.91, O78 2.04, O94 2.06", "H93": "N109 1.03", "N109": "H116 1.02, H93 1.03, C110 1.44, Zn62 2.07"}, "bader_charges_e": {"O61": -1.24, "Zn62": 1.29, "Zn72": 1.3, "H93": 0.44, "N109": -1.16}, "gap_eV": {"r²SCAN+rVV10": 0.93, "HSE06-D3(BJ)": 1.65}, "dipole_e_Å": -0.24, "other_bonds_since_the_reactants": "Ga58–O66, O61–Zn72 and Zn72–O94 formed, and O66–Zn72 parted"}, {"state": "the surface after the step", "is": "a minimum", "bonded_neighbours_Å": {"O61": "Zn74 1.88, Zn72 1.94, Zn60 1.96", "Zn62": "O73 1.94, O70 1.94, O78 1.98, C128 2.34", "Zn72": "O68 1.89, O61 1.94, O78 2.04, O94 2.15"}, "bader_charges_e": {"O61": -1.24, "Zn62": 1.27, "Zn72": 1.31}, "gap_eV": {"r²SCAN+rVV10": 0.95, "HSE06-D3(BJ)": 1.69}, "band_edges_from_the_vacuum_eV": {"r²SCAN+rVV10": {"highest_filled": -4.73, "lowest_empty": -3.78}, "HSE06-D3(BJ)": {"highest_filled": -5.12, "lowest_empty": -3.43}}, "dipole_e_Å": -0.24, "other_bonds_since_the_reactants": "Ga58–O66, O61–Zn72, Zn62–O78, Zn62–C128 and Zn72–O94 formed, and O66–Zn72 parted"}, {"state": "the leaving gas", "is": "a molecule of C₆H₇N", "lengths_Å": {"H93–N109": 1.01}, "bonded_neighbours_Å": {"H93": "N109 1.01", "N109": "H116 1.01, H93 1.01, C110 1.39"}, "bader_charges_e": {"H93": 0.39, "N109": -1.15}, "homo_lumo_gap_eV": {"r²SCAN+rVV10": 4.29, "HSE06-D3(BJ)": 5.05}}], "vibrations_at_its_top": {"method": "r²SCAN+rVV10, harmonic, with imaginary wavenumbers written as negative", "moving_atoms": "C6H7N", "zero_point_energy_less_the_reactants_eV": -0.13, "wavenumbers_per_cm": [3448, 3178, 3166, 3157, 3149, 3146, 1631, 1622, 1573, 1521, 1496, 1440, 1383, 1366, 1252, 1236, 1200, 1175, 1103, 1048, 1017, 996, 975, 902, 847, 837, 808, 771, 708, 634, 585, 557, 482, 433, 418, 209, 194, 113, 87, 67, 51, -1005]}, "positions_Å": {"the saddle": "O61 1.73 9.49 16.76; Zn62 -1.20 10.97 15.86; O68 -0.50 6.76 16.69; O70 -2.87 10.75 14.89; Zn72 0.50 8.20 16.09; O73 -0.76 12.83 15.42; Zn74 1.83 10.32 15.06; O78 -0.09 9.56 14.77; H93 0.80 10.10 17.27; O94 1.53 6.66 14.96; N109 -0.32 10.74 17.61; C110 -0.98 10.30 18.79; C111 -1.15 8.95 19.07; C112 -1.74 8.54 20.26; C113 -2.16 9.48 21.19; C114 -2.00 10.83 20.92; C115 -1.42 11.24 19.73; H116 -0.01 11.69 17.78; H117 -0.80 8.20 18.37; H118 -1.86 7.48 20.46; H119 -2.62 9.16 22.12; H120 -2.34 11.58 21.63; H121 -1.30 12.30 19.52", "the surface after the step": "Zn60 3.88 8.54 14.30; O61 2.66 8.82 15.81; Zn62 -1.25 10.96 15.69; O68 -0.41 6.85 16.51; O70 -3.07 10.79 15.04; Zn72 0.86 8.14 15.96; O73 -0.85 12.83 15.37; Zn74 1.93 10.31 14.94; O78 -0.09 9.58 14.87; O94 1.66 6.39 15.02; C128 -0.51 11.34 17.88"}}], "rates": {"about": "Rates are by transition-state theory, from each named method's energies on r²SCAN+rVV10's structures, with a value for each temperature. The spread is the range of the methods' logarithms. rev-vdW-DF2 and optB88-vdW are close kin, so their agreement shows little. Gases are ideal, with their translation, rigid rotation, symmetry number and spin. Calculated vibrations are r²SCAN+rVV10's harmonic ones, of the whole molecule and of the surface's light atoms that it engages. A small imaginary one counts as real, and any under 50 cm⁻¹ is raised to that. Every site is taken to cover 0.2 nm², to match the calculated one, to ignore its neighbours and to trap each molecule that strikes it while it's empty. Desorption follows from that by detailed balance. “At once” marks a constant over kT/h, about 10¹³ s⁻¹, where this theory fails and no spread is given. A reaction's rate is how fast an unreacted site is converted for good, if that were its only reaction. A layer's group that leaves as a molecule counts as lost only once it's in the gas. Tunnelling, other conformers and a weakly bound molecule's free gliding are left out, so the spread isn't the whole error. These are single steps on an ideal face, and not rates of growth.", "celsius": [150, 250, 350, 450], "reactions": [{"equation": "C₆H₆N* + H* → aniline", "vibrations": "calculated", "over_its_transition_state": {"log10_prefactor_per_second_at_250_C": 13.4, "arrhenius_activation_energy_eV_at_250_C": {"r²SCAN+rVV10": 1.41, "rev-vdW-DF2": 1.36, "optB88-vdW": 1.42, "HSE06-D3(BJ)": 1.5}, "log10_rate_constant_per_second": {"r²SCAN+rVV10": [-3.4, -0.2, 2.0, 3.6], "rev-vdW-DF2": [-2.7, 0.4, 2.5, 4.0], "optB88-vdW": [-3.5, -0.3, 1.9, 3.5], "HSE06-D3(BJ)": [-4.5, -1.1, 1.3, 3.0], "spread": [1.8, 1.5, 1.2, 1.0]}}, "log10_reverse_rate_constant_per_second": {"r²SCAN+rVV10": [2.4, 4.4, 5.8, 6.9], "rev-vdW-DF2": [4.1, 5.8, 7.0, 7.9], "optB88-vdW": [3.4, 5.2, 6.5, 7.5], "HSE06-D3(BJ)": [1.5, 3.7, 5.2, 6.4], "spread": [2.6, 2.1, 1.8, 1.5]}, "desorption_of_its_by_product": {"log10_prefactor_per_second_at_250_C": 18.1, "arrhenius_activation_energy_eV_at_250_C": {"r²SCAN+rVV10": 0.77, "rev-vdW-DF2": 0.71, "optB88-vdW": 0.94, "HSE06-D3(BJ)": 0.88}, "log10_rate_constant_per_second": {"r²SCAN+rVV10": [9.0, 10.7, 11.9, 12.7], "rev-vdW-DF2": [9.6, 11.2, 12.3, 13.1], "optB88-vdW": [6.9, 9.1, 10.5, 11.5], "HSE06-D3(BJ)": [7.7, 9.7, 11.0, 12.0], "spread": [2.7, 2.1, 1.8, 1.6]}}, "log10_rate_per_site_per_second": {"r²SCAN+rVV10": [-3.4, -0.2, 2.0, 3.6], "rev-vdW-DF2": [-2.7, 0.4, 2.5, 4.0], "optB88-vdW": [-3.5, -0.3, 1.9, 3.5], "HSE06-D3(BJ)": [-4.5, -1.1, 1.3, 3.0], "spread": [1.8, 1.5, 1.2, 1.0]}}]}, "notes_on_the_results": {"doubts": ["The layer is crowded, in that its weakest molecule gains 0.5 eV less than a lone one in r²SCAN+rVV10. Any one molecule's loss can relieve that, so a fast loss may only thin the layer."]}, "run_times": ["r²SCAN+rVV10 relaxation, with the learned potential PET-MAD choosing the steps, 3 runs (146 to 160 atoms): 62 to 363 s each on 16 vCPUs (AMD EPYC, Intel Xeon).", "r²SCAN+rVV10 single point, with a search for lower electronic states, 7 runs (146 to 160 atoms): 104 to 729 s each on 16 vCPUs (AMD EPYC, Intel Xeon).", "search for the step's paths with the learned potential PET-MAD and D3(BJ) (160 atoms): 1,708 s on 32 vCPUs (Intel Xeon).", "r²SCAN+rVV10 search for saddles and their ends in the DFT code, with the learned potential PET-MAD choosing the steps (160 atoms): 1,856 s on 16 vCPUs (Intel Xeon).", "r²SCAN+rVV10 relaxation of a molecule in the DFT code, with the learned potential PET-MAD choosing the steps (14 atoms): 116 s on 8 vCPUs (Intel Xeon).", "r²SCAN+rVV10 single point of a molecule in the DFT code, with a search for lower electronic states (14 atoms): 173 s on 8 vCPUs (Intel Xeon).", "rev-vdW-DF2 single point of a molecule in the DFT code, with a search for lower electronic states (14 atoms): 58 s on 8 vCPUs (Intel Xeon).", "optB88-vdW single point of a molecule in the DFT code, with a search for lower electronic states (14 atoms): 88 s on 8 vCPUs (Intel Xeon).", "HSE06-D3(BJ) single point of a molecule in the DFT code, with a search for lower electronic states (14 atoms): 121 s on 8 vCPUs (Intel Xeon).", "rev-vdW-DF2 single point, with a search for lower electronic states (160 atoms): 53 s on 16 vCPUs (AMD EPYC).", "optB88-vdW single point, with a search for lower electronic states (160 atoms): 108 s on 16 vCPUs (Intel Xeon).", "HSE06-D3(BJ) single point, with a search for lower electronic states (160 atoms): 247 s on 16 vCPUs (AMD EPYC).", "rev-vdW-DF2 single points on 3 structures in the DFT code, with a search for lower electronic states (160 atoms): 385 s on 16 vCPUs (Intel Xeon).", "optB88-vdW single points on 3 structures in the DFT code, with a search for lower electronic states (160 atoms): 130 s on 16 vCPUs (AMD EPYC).", "HSE06-D3(BJ) single points on 3 structures in the DFT code, with a search for lower electronic states (160 atoms): 818 s on 16 vCPUs (AMD EPYC).", "r²SCAN+rVV10 force constants by finite differences in the DFT code, 9 runs (146 to 160 atoms): 102 to 2,025 s each on 16 vCPUs (AMD EPYC).", "r²SCAN+rVV10 force constants by finite differences in the DFT code (14 atoms): 1,480 s on 8 vCPUs (Intel Xeon)."]}